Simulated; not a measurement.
{"material": "amorphous Ti₂₇La₂₆Nb₁₉Te₂₈ oxide", "family": "optical oxide films and glasses", "design": {"base": "Ti", "second": "La", "second_percent": 26, "third": "Te", "third_percent": 28, "fourth": "Nb", "fourth_percent": 19}, "nominal_atomic_percent": {"La": 8.77, "Nb": 6.41, "O": 66.27, "Te": 9.44, "Ti": 9.11}, "method": "One cell of this glass, which learned potentials quenched from the melt and DFT then relaxed. One cell's values scatter about the glass's. Springs kept the hot anions from pairing. So fast a quench leaves more disorder than a real glass has, and the composition may really crystallise or unmix. VASP then calculated the cells in r²SCAN+rVV10 at one k-point, without spin. A cell counts as relaxed if no force is over 0.15 eV/Å. A learned potential proposes how the ions follow a strain or a field, and directions in which it slides are pinned. That can leave one cell's modulus a fifth too high. The moduli are Voigt's averages, an upper bound. Neighbours are counted within 1.32 times the cation's usual distance to its three nearest anions, and their means are over the cations. The mean bond length averages each kind of bond's median. The formation energy is from the elements' crystals and molecules, whose runs had their own cutoff and k-meshes, with no correction. The electrons' responses are plain r²SCAN's. The spectrum is of independent electrons on a finer mesh, with the empty bands raised by HSE06's shift. Tauc's line is fitted where α is 30,000 to 200,000 per cm, and no gap is given where it ends well below the cells' lowest transitions. The index is at 633 nm, from ε∞ in a finite field, with that spectrum's dispersion.", "check_against_measurements": {"summary": "Against measurements on dense films and bulk glasses of oxides and oxynitrides, this method's mean error, and its root-mean-square error in a change, were: density 1% low and 5% (45 cases); Young's modulus 18% low and 21% (29 cases); index 1% high and 3% (34 cases); dielectric constant κ 3% low and 37% (76 cases); Tauc gap 13% low and 23% (31 cases, and 1 with no value). Over amorphous materials of all sorts, they were 1% high and 2% for 50 bond lengths, and 1% high and 13% for 53 coordination numbers. No formation energy or thermal conductivity was compared.", "properties": {"density": {"bar": "met", "least_change_taken_as_resolved": "12%"}, "Young's modulus": {"bar": "missed, with an error in a change of 21% (23% among films), against a bar of 11% and 64% for predicting no change", "least_change_taken_as_resolved": "26%"}, "refractive index": {"bar": "missed, with an error in a change of 4.1% among films, against a bar of 3.5% and 19% for predicting no change", "least_change_taken_as_resolved": "7%"}, "dielectric constant κ": {"bar": "missed, with an error in a change of 37% (45% among films), against a bar of 15% and 90% for predicting no change", "least_change_taken_as_resolved": "57%"}, "Tauc gap": {"bar": "missed, with an error in a change of 23%, against a bar of 9% and 39% for predicting no change", "least_change_taken_as_resolved": "26%"}, "mean bond length": {"bar": "missed, with an error in a change of 2.7% among films, against a bar of 2% and 22% for predicting no change", "least_change_taken_as_resolved": "4%"}, "mean coordination number": {"bar": "missed, with an error in a change of 13% (15% among films), against a bar of 10% and 69% for predicting no change", "least_change_taken_as_resolved": "17%"}}}, "atoms_in_the_cell": {"La": 8, "Nb": 6, "O": 65, "Te": 10, "Ti": 9}, "density_g_per_cm3": 5.281, "youngs_modulus_gpa": 77.12, "mean_coordination": 5.545, "mean_bond_length_angstrom": 2.145, "formation_energy_ev_per_atom": -2.696, "static_dielectric_constant": 24.34, "refractive_index": 2.199, "tauc_gap_ev": 3.94, "bulk_modulus_gpa": 60.981, "shear_modulus_gpa": 29.909, "electronic_dielectric_constant": 4.588, "hse06_gap_between_levels_at_gamma_ev": 4.063, "failures": [], "structure_from_the_learned_potential": {"cubic_cell_side_angstrom": 11.133, "positions_angstrom": {"La": [[3.452, 6.253, 8.42], [7.282, 8.308, 2.071], [4.817, 8.93, 5.548], [1.333, 11.123, 10.507], [5.489, 2.842, 9.478], [8.67, 4.257, 1.798], [2.195, 5.876, 3.692], [9.884, 0.188, 1.938]], "Nb": [[1.426, 10.763, 4.313], [2.061, 3.579, 6.166], [9.135, 2.297, 4.602], [8.685, 9.538, 9.059], [4.28, 10.224, 2.359], [7.247, 0.953, 7.332]], "O": [[0.306, 10.967, 5.838], [3.031, 8.621, 2.06], [8.677, 8.616, 7.319], [3.155, 5.126, 5.949], [1.083, 8.81, 0.023], [5.112, 6.925, 6.864], [9.132, 0.471, 4.155], [0.675, 1.589, 1.069], [7.578, 10.91, 1.909], [2.02, 4.948, 10.307], [9.187, 7.853, 9.798], [3.922, 9.511, 7.687], [8.201, 5.758, 8.113], [5.443, 3.157, 1.0], [5.135, 0.897, 2.354], [0.51, 6.812, 5.038], [10.193, 2.619, 2.927], [3.436, 3.661, 8.289], [5.595, 9.346, 3.381], [3.383, 10.621, 4.039], [7.506, 2.462, 2.874], [5.636, 4.013, 6.248], [7.276, 9.167, 10.54], [8.784, 4.278, 4.485], [1.169, 3.898, 4.626], [10.067, 10.152, 10.199], [10.64, 1.427, 9.317], [9.764, 3.619, 8.392], [5.573, 5.247, 9.271], [10.843, 5.931, 9.534], [1.194, 10.622, 8.147], [1.605, 7.346, 7.663], [2.911, 2.854, 2.365], [3.638, 7.725, 10.377], [8.055, 8.418, 4.489], [1.238, 1.358, 3.754], [0.872, 4.555, 1.878], [3.337, 2.653, 10.73], [6.745, 6.158, 4.699], [4.184, 6.93, 4.373], [5.474, 1.338, 7.397], [9.459, 8.973, 1.41], [5.326, 9.438, 0.893], [7.062, 10.473, 5.974], [3.133, 0.156, 1.034], [3.482, 2.423, 5.478], [1.107, 4.495, 7.7], [1.474, 1.972, 7.248], [3.737, 5.828, 1.611], [6.998, 10.531, 8.639], [7.735, 2.041, 8.801], [0.431, 9.942, 3.082], [7.782, 4.235, 10.486], [4.913, 4.259, 3.777], [10.343, 3.769, 11.06], [8.492, 1.872, 0.404], [2.137, 9.009, 5.427], [9.252, 0.003, 7.57], [8.868, 6.43, 2.943], [10.281, 2.181, 6.049], [10.585, 6.589, 0.817], [3.326, 0.67, 9.187], [5.906, 0.783, 10.864], [7.603, 2.047, 5.809], [6.583, 5.736, 1.625]], "Te": [[5.294, 2.71, 4.954], [0.673, 8.188, 6.314], [2.495, 7.459, 0.666], [5.626, 10.125, 10.211], [10.274, 5.319, 7.895], [7.289, 5.912, 9.759], [8.79, 9.735, 5.665], [2.974, 11.126, 7.479], [8.622, 6.221, 4.776], [1.974, 3.231, 9.403]], "Ti": [[10.355, 8.277, 0.068], [5.144, 4.775, 1.938], [0.322, 5.15, 0.137], [6.91, 1.343, 1.524], [0.946, 2.72, 2.435], [3.857, 1.917, 1.244], [5.091, 5.778, 5.475], [9.315, 2.548, 9.906], [10.989, 0.927, 7.319]]}}, "structure_relaxed_by_dft": {"cubic_cell_side_angstrom": 11.156, "positions_angstrom": {"La": [[3.46, 6.233, 8.451], [7.276, 8.32, 2.084], [4.839, 8.955, 5.559], [1.33, 11.105, 10.502], [5.523, 2.836, 9.507], [8.694, 4.288, 1.796], [2.214, 5.854, 3.723], [9.889, 0.165, 1.913]], "Nb": [[1.402, 10.786, 4.316], [2.071, 3.586, 6.21], [9.124, 2.285, 4.585], [8.716, 9.571, 9.098], [4.286, 10.249, 2.34], [7.278, 0.979, 7.344]], "O": [[0.258, 11.003, 5.835], [3.041, 8.636, 2.036], [8.646, 8.63, 7.358], [3.192, 5.141, 5.972], [1.071, 8.789, 0.03], [5.125, 6.949, 6.879], [9.152, 0.472, 4.136], [0.674, 1.555, 1.04], [7.583, 10.94, 1.912], [2.042, 4.938, 10.353], [9.236, 7.867, 9.81], [3.98, 9.632, 7.686], [8.254, 5.743, 8.135], [5.468, 3.15, 1.004], [5.15, 0.897, 2.345], [0.604, 6.898, 5.059], [10.209, 2.618, 2.91], [3.452, 3.65, 8.32], [5.598, 9.381, 3.38], [3.356, 10.638, 3.985], [7.522, 2.467, 2.886], [5.643, 4.003, 6.21], [7.307, 9.187, 10.564], [8.822, 4.291, 4.461], [1.156, 3.913, 4.688], [10.098, 10.171, 10.255], [10.639, 1.417, 9.338], [9.866, 3.645, 8.433], [5.623, 5.241, 9.265], [10.902, 5.952, 9.581], [1.216, 10.646, 8.132], [1.677, 7.391, 7.673], [2.9, 2.814, 2.37], [3.601, 7.7, 10.4], [7.964, 8.406, 4.572], [1.221, 1.362, 3.752], [0.891, 4.54, 1.887], [3.368, 2.699, 10.766], [6.748, 6.102, 4.702], [4.198, 6.956, 4.394], [5.507, 1.335, 7.493], [9.454, 8.965, 1.419], [5.344, 9.453, 0.871], [7.068, 10.501, 6.013], [3.17, 0.154, 0.986], [3.496, 2.436, 5.505], [1.15, 4.545, 7.732], [1.436, 1.993, 7.252], [3.739, 5.859, 1.608], [7.054, 10.608, 8.71], [7.793, 2.092, 8.791], [0.42, 9.945, 3.087], [7.828, 4.267, 10.516], [4.859, 4.281, 3.75], [10.383, 3.762, 11.102], [8.499, 1.879, 0.401], [2.143, 9.123, 5.511], [9.263, 11.137, 7.584], [8.837, 6.458, 2.956], [10.245, 2.168, 6.073], [10.562, 6.56, 0.842], [3.278, 0.741, 9.191], [5.919, 0.769, 10.882], [7.574, 2.05, 5.78], [6.584, 5.752, 1.601]], "Te": [[5.275, 2.739, 4.899], [0.707, 8.238, 6.366], [2.486, 7.456, 0.683], [5.659, 10.141, 10.223], [10.356, 5.34, 7.934], [7.322, 5.919, 9.755], [8.764, 9.708, 5.707], [2.977, 0.045, 7.481], [8.607, 6.206, 4.783], [2.014, 3.226, 9.46]], "Ti": [[10.365, 8.255, 0.086], [5.144, 4.791, 1.91], [0.33, 5.154, 0.149], [6.935, 1.358, 1.514], [0.924, 2.69, 2.408], [3.87, 1.912, 1.244], [5.078, 5.791, 5.509], [9.356, 2.565, 9.925], [10.985, 0.929, 7.308]]}}, "run_times": ["melt and quench on the learned potential PET-MAD-S 1.6 (with VASP's single points, to correct its pressure), 6 runs (98 to 101 atoms): 4,878 to 8,306 s each on 4 vCPUs (AMD EPYC, Intel Xeon).", "r²SCAN+rVV10 relaxation in VASP, 6 runs (98 to 101 atoms): 950 to 1,825 s each on 16 vCPUs (AMD EPYC, Intel Xeon).", "r²SCAN response to a field in VASP, 4 runs (98 to 101 atoms): 3,172 to 4,492 s each on 16 vCPUs (AMD EPYC, Intel Xeon).", "r²SCAN response to a field in VASP (again, by damped steps, as the Born charges had missed their sum rule) (101 atoms): 5,274 s on 16 vCPUs (AMD EPYC).", "r²SCAN+rVV10 force constants in VASP, 4 runs (98 to 101 atoms): 859 to 2,793 s each on 16 vCPUs (AMD EPYC, Intel Xeon).", "r²SCAN+rVV10 elastic constants in VASP, 6 runs (98 to 101 atoms): 1,124 to 3,204 s each on 16 vCPUs (AMD EPYC, Intel Xeon).", "HSE06 levels in VASP, 4 runs (98 to 101 atoms): 489 to 554 s each on 16 vCPUs (AMD EPYC).", "r²SCAN optical spectrum in VASP, 4 runs (98 to 101 atoms): 1,246 to 1,586 s each on 16 vCPUs (AMD EPYC)."]}